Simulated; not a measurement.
{"formula": "Fe2CoPt6", "space_group": "Fmmm", "property": "electric field gradients and quadrupole couplings", "method": {"name": "r²SCAN", "program": "dft", "known_error": "These runs use the DFT code's usual PAW data, as the ground state did."}, "notes": ["The gradients are for atoms at rest. Vzz is the tensor's principal value of largest size. A coupling is the size of eQVzz/h, for the isotope's tabulated quadrupole moment Q (Stone, IAEA, INDC(NDS)-0833, 2021). A site's number counts its element's sites in the structure's order.", "Spin–orbit coupling is left out, which can move the gradients at and beside Pt. In our tests it moved some heavy elements' by next to nothing, and Bi's in Bi₂Se₃ by over half.", "The gradients are those of the magnetic state, whose order, uneven filling of the orbitals or slight distortion can give a site a gradient or an asymmetry that the structure's symmetry forbids. Where it makes a site's atoms differ, the largest is given. An NQR line leaves out the hyperfine field of that order, which would split it.", "The remaining notes are on the crystal's structure and ground state.", "r²SCAN can give a metal moments that are too large, or that the real one lacks, and can choose the wrong order."], "caution": "Some of these results are doubtful; see the notes after them.", "values": {"sites": {"Fe": {"Vzz_1e21_V_per_m2": -1.74, "asymmetry": 0.15}, "Co": {"Vzz_1e21_V_per_m2": -3.67, "asymmetry": 0.26, "isotope": "59Co", "quadrupole_coupling_size_MHz": 37.3, "highest_NQR_line_MHz": 7.93}, "Pt1": {"Vzz_1e21_V_per_m2": 6.22, "asymmetry": 0.15, "Vzz_axis": "along b"}, "Pt2": {"Vzz_1e21_V_per_m2": 7.59, "asymmetry": 0.04, "Vzz_axis": "along b"}}}, "structure": {"cell": {"a": 3.885, "b": 11.332, "c": 11.687}, "sites": [["Fe", "8i", 0, 0, 0.3411], ["Co", "4a", 0, 0, 0], ["Pt", "8h", 0, 0.3407, 0], ["Pt", "16m", 0, 0.1554, 0.1674]], "relaxed_in": "r²SCAN", "starting_structure": "a calculated one from the Alexandria database"}, "ground_state": {"method": "r²SCAN", "program": "dft", "energy_above_hull_meV_per_atom": 0, "magnetic_order": "ferromagnetic"}, "notes_on_the_results": {"notes": ["By Löwdin's projections in the DFT code, Pt1's d orbitals hold 9.03 electrons, and dxy + dx²−y² − (dxz + dyz)/2 − dz² is −0.03, with z along the axis of Vzz; Pt2's d orbitals hold 9.04 electrons, and dxy + dx²−y² − (dxz + dyz)/2 − dz² is −0.05, with z along the axis of Vzz. These counts move charge from anions to cations, so they compare only between sites with like neighbours, and to about 0.03 electron. A positive imbalance makes Vzz more positive, but uneven p orbitals, which aren't counted, often outweigh it.", "The gradient at Pt1 and Pt2 is what is left of large parts that cancel.", "At Fe and Co, a coarser mesh of k-points may change the gradient by up to a quarter, or by 0.04 × 10²¹ V/m² where it is small.", "We haven't compared a gradient at Pt1 and Pt2 with measurement, so the known error doesn't cover it."]}, "run_times": {"this_property": ["r²SCAN single point with electric field gradients (9 atoms, 3,000 k-points, spin-polarised): 1.8 min on 16 vCPUs (Intel Xeon).", "r²SCAN single point with electric field gradients on a coarser k-mesh as a check (9 atoms, 1,536 k-points, spin-polarised): 2.0 min on 16 vCPUs (Intel Xeon).", "r²SCAN single point (9 atoms, 648 k-points, spin-polarised): 52 s on 16 vCPUs (AMD EPYC).", "Together these used 75 vCPU-minutes."]}}